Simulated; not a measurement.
{"formula": "ZrVMo", "space_group": "Imma", "property": "Bader charges", "method": {"name": "r²SCAN, with Bader's analysis of the density", "program": "our DFT code", "known_error": "In our tests on over 100 crystals, our DFT code's and VASP's mean charges of an element differed by 0.01 e in the median, and by about 0.3 e at most, in perchlorates, where our DFT code's match a calculation with all the electrons."}, "notes": ["A Bader charge is not an oxidation state: in a salt it's usually smaller, and in an alloy it also counts how the atoms share the space.", "Our own script averages the atoms' charges, and gives any maximum of the density on a bond between two like atoms of a non-metal or metalloid to those atoms.", "Electrons between the atoms, as in an electride, count as an atom's unless the density has a maximum there."], "caution": "The crystal's structure or ground state is in some doubt; see the notes after the results.", "structure": {"cell": {"a": 5.215, "b": 5.374, "c": 7.436}, "sites": [["Zr", "4e", 0, 0.25, 0.6248], ["V", "4a", 0, 0, 0], ["Mo", "4c", 0.25, 0.25, 0.25]], "relaxed_in": "r²SCAN", "starting_structure": "a calculated one from the Materials Project"}, "values": {"mean_charges_e": {"Zr": 1.23, "V": 0.06, "Mo": -1.29}, "mean_basin_volumes_Å3": {"Zr": 15.5, "V": 14.6, "Mo": 22.0}}, "ground_state": {"method": "r²SCAN", "program": "our DFT code", "energy_above_hull_meV_per_atom": 0, "magnetic_order": "antiferromagnetic"}, "notes_on_the_results": {"notes": ["The remaining notes are on the crystal's structure and ground state.", "DFT often gives a metal weak moments that the real one lacks, so this one's may not be real."]}, "run_times": {"this_property": ["Our DFT code, r²SCAN single point with Bader charges (6 atoms, 10×10×10 k-mesh, spin-polarised): 50 s on 16 vCPUs (AMD EPYC)."]}}